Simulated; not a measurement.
{"formula": "Y2SnF8", "space_group": "C2/m", "property": "phonon spectrum", "method": {"name": "harmonic phonons by finite displacements in r²SCAN", "program": "Our DFT code for the forces and phonopy 4.13 for the interpolation, with our own scripts for the force constants and sums", "known_error": "In our tests of r²SCAN, 11 of 136 crystals with a measured structure had an imaginary mode, and in 7 crystals whose lowest mode was at 20i to 73i cm⁻¹, VASP's lay within 9 cm⁻¹ of it."}, "notes": ["The force constants are from frozen waves at 6 distinct wavevectors, on a superlattice that is at least 8 Å across.", "The LO–TO splitting is from Born charges and ε∞ found by perturbation theory in our DFT code with r²SCAN.", "The optical frequencies at Γ are without the shift of the longitudinal modes.", "The zone's boundary is listed only where a wave doubles the cell.", "The dispersion's lines are in the reciprocal axes of the conventional cell, and run from Γ up to the wave that doubles the primitive cell. A point with * is interpolated, which is least sure for the lowest branches, and can make a real mode imaginary. At ζ = 0 the longitudinal modes have their shift for that direction. On a superlattice under 10 Å across, a low mode with * can be off by half or more, as one was in our test of HfVGe.", "A negative frequency is an imaginary one.", "Wavevectors q are in the reciprocal axes of the conventional cell. After ≡ comes the shortest equivalent one.", "The values leave out spin–orbit coupling.", "The remaining notes are on the crystal's structure and ground state.", "The gap of a halide in r²SCAN is typically 25 to 35% too narrow, by our tests."], "caution": "Some of these results are doubtful; see the notes after them.", "values": {"has_imaginary_modes": true, "most_imaginary_frequency_cm-1": -94, "most_imaginary_at": "Γ", "highest_frequency_cm-1": 495, "optical_frequencies_at_gamma_cm-1": [-94, -66, 60, 90, 104, 132, 160, 180, 181, 196, 206, 224, 238, 251, 252, 254, 260, 270, 276, 296, 309, 317, 339, 343, 347, 373, 406, 407, 417, 451], "highest_longitudinal_frequency_at_gamma_cm-1": 495, "frequencies_at_zone_boundary_cm-1": {"q = (1, 0, 0) ≡ (0, 1, 0)": [-88, -69, 42, 51, 77, 84, 105, 111, 144, 156, 170, 187, 190, 192, 199, 220, 226, 241, 253, 289, 289, 291, 310, 332, 333, 334, 363, 366, 406, 407, 435, 436, 465], "q = (1/2, 1/2, 1/2)": [-86, -56, 13, 74, 79, 111, 115, 129, 140, 159, 172, 187, 196, 206, 215, 224, 236, 253, 270, 275, 293, 296, 316, 317, 331, 348, 358, 360, 367, 372, 381, 477, 481], "q = (1/2, 1/2, 0)": [-83, -26, 66, 68, 88, 88, 118, 125, 133, 145, 162, 188, 188, 208, 215, 232, 234, 252, 266, 271, 281, 290, 302, 313, 341, 352, 360, 374, 396, 408, 416, 442, 470], "q = (1, 0, 1/2) ≡ (0, 1, 1/2)": [-77, -57, -35, 51, 72, 105, 116, 146, 153, 164, 166, 171, 186, 192, 194, 227, 255, 279, 280, 283, 304, 304, 310, 317, 319, 330, 336, 344, 365, 382, 400, 463, 491], "q = (0, 0, 1/2)": [-65, -51, 30, 79, 80, 99, 114, 129, 166, 171, 188, 192, 205, 207, 217, 230, 242, 247, 258, 272, 281, 281, 309, 317, 326, 340, 348, 356, 367, 383, 398, 465, 486]}, "dispersion_cm-1": {"(ζ, 0, 0)": {"ζ = 0": [-91, 0, 0, 0, 60, 84, 90, 104, 138, 160, 180, 196, 206, 206, 229, 238, 251, 254, 260, 270, 276, 296, 305, 309, 317, 339, 347, 373, 405, 407, 417, 451, 474], "ζ = 1/2*": [-83, 46, 51, 65, 68, 81, 121, 123, 131, 156, 157, 190, 196, 221, 221, 227, 229, 245, 256, 271, 281, 287, 298, 330, 336, 345, 365, 371, 402, 409, 419, 439, 467], "ζ = 1": [-88, -69, 42, 51, 77, 84, 105, 111, 144, 156, 170, 187, 190, 192, 199, 220, 226, 241, 253, 289, 289, 291, 310, 332, 333, 334, 363, 366, 406, 407, 435, 436, 465]}, "(0, ζ, 0)": {"ζ = 0": [-94, -66, 0, 0, 0, 90, 104, 132, 145, 160, 181, 186, 196, 206, 224, 242, 251, 252, 254, 260, 276, 296, 302, 309, 339, 343, 347, 373, 406, 407, 417, 448, 474], "ζ = 1/2*": [-90, -71, 15, 27, 85, 96, 103, 121, 137, 155, 166, 181, 200, 202, 211, 223, 226, 248, 271, 273, 278, 289, 309, 322, 338, 347, 354, 366, 406, 407, 419, 456, 463], "ζ = 1": [-88, -69, 42, 51, 77, 84, 105, 111, 144, 156, 170, 187, 190, 192, 199, 220, 226, 241, 253, 289, 289, 291, 310, 332, 333, 334, 363, 366, 406, 407, 435, 436, 465]}, "(0, 0, ζ)": {"ζ = 0": [-83, 0, 0, 0, 60, 69, 90, 104, 142, 160, 180, 181, 196, 206, 238, 248, 251, 254, 256, 270, 276, 296, 309, 317, 319, 339, 346, 347, 373, 407, 417, 451, 487], "ζ = 1/4*": [-68, -36, 44, 55, 67, 96, 124, 128, 141, 160, 169, 182, 204, 215, 221, 233, 245, 252, 259, 270, 279, 290, 314, 317, 322, 340, 343, 359, 375, 378, 407, 473, 479], "ζ = 1/2": [-65, -51, 30, 79, 80, 99, 114, 129, 166, 171, 188, 192, 205, 207, 217, 230, 242, 247, 258, 272, 281, 281, 309, 317, 326, 340, 348, 356, 367, 383, 398, 465, 486]}}, "density_of_states": {"bin_width_cm-1": 25, "percent_of_modes": [1, 2, 4, 5, 5, 5, 5, 7, 7, 6, 6, 7, 7, 7, 6, 5, 3, 1, 3, 2], "percent_imaginary": 6.4}, "mean_frequency_cm-1": null, "zero_point_energy_meV_per_atom": null, "vibrational_entropy_J_per_K_mol_atoms": null, "isochoric_heat_capacity_J_per_K_mol_atoms": null}, "structure": {"cell": {"a": 6.895, "b": 10.223, "c": 4.235, "beta": 102.14}, "sites": [["Y", "4g", 0, 0.3207, 0], ["Sn", "2c", 0, 0, 0.5], ["F", "4h", 0, 0.246, 0.5], ["F", "4i", 0.3792, 0, 0.7074], ["F", "8j", 0.191, 0.1364, 0.0766]], "relaxed_in": "r²SCAN", "starting_structure": "a calculated one from the Alexandria database"}, "ground_state": {"method": "r²SCAN", "program": "our DFT code", "energy_above_hull_meV_per_atom": 66, "magnetic_order": "none"}, "notes_on_the_results": {"notes": ["There are imaginary modes at 6 of the 6 wavevectors that were calculated. The lowest calculated mode is 94i cm⁻¹ at Γ. It has 65% of its kinetic energy on Sn and 28% on F, and moves the atoms mostly along c. Sn moves furthest. So the crystal would distort at 0 K, unless zero-point motion prevents it. Heat can make such a structure stable, which harmonic phonons can't show.", "The sums over the modes don't count as values, since they need every mode to be real. With every imaginary mode, which is 6.4% of all, taken as a real one of the same size, the sums over the zone give a mean frequency of 238 cm⁻¹, a zero-point energy of 44.3 meV per atom, and at 298 K an entropy of 27.8 and a heat capacity of 21.9 J/(K·mol of atoms)."]}, "run_times": {"this_property": ["Our DFT code, r²SCAN single point, 23 runs (11 atoms, 96 k-points): 10 to 23 s each on 4 vCPUs, summing to 5.7 min.", "Our DFT code, r²SCAN single point, 67 runs (22 atoms, 48 k-points): 5 to 24 s each on 16 vCPUs, summing to 14 min.", "Our DFT code, r²SCAN DFPT permittivity and Born charges with their ground state (11 atoms, 80 k-points, further k-points of its own for the field's response): 16 s on 16 vCPUs (Intel Xeon).", "phonopy, phonon spectrum and thermal properties from given force constants (11 atoms): 3 s on 4 vCPUs (AMD EPYC).", "phonopy, phonon density of states from given force constants (11 atoms): 2 s on 4 vCPUs (AMD EPYC).", "phonopy, phonon dispersion from given force constants (11 atoms): 2 s on 4 vCPUs (AMD EPYC).", "Together these used 4.1 vCPU-hours."]}}